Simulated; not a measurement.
{"material": "amorphous Sb₁₁Te₈₉", "family": "selector and phase-change alloys", "design": {"base": "Te", "second": "Sb", "second_percent": 11, "third": null, "third_percent": 0, "fourth": null, "fourth_percent": 0}, "nominal_atomic_percent": {"Sb": 11.0, "Te": 89.0}, "method": "One cell of this glass, which learned potentials quenched from the melt and DFT then relaxed. One cell's values scatter about the glass's. The melts were cooled under a load, which was chosen to bring six trial glasses near their measured densities. So fast a quench leaves more disorder than a real glass has, and the composition may really crystallise or unmix. VASP then calculated the cells in r²SCAN+rVV10 at one k-point, without spin. A learned potential proposes how the ions follow a strain or a field, and directions in which it slides are pinned. That can leave one cell's modulus a fifth too high. The moduli are Voigt's averages, an upper bound. Neighbours are counted within 0.4 Å of the sum of their covalent radii but not across four-membered rings, and their means are over the atoms. The mean bond length averages each kind of bond's median. The formation energy is from the elements' crystals and molecules, with no correction. The electrons' responses are plain r²SCAN's. The spectrum is of independent electrons on a finer mesh, with the empty bands raised by HSE06's shift. Tauc's line is fitted where α is 100,000 to 400,000 per cm. The index is at 1550 nm, from that spectrum alone. The index leaves out the defects' absorption, below the Tauc gap or under 0.25 eV in r²SCAN. A nearly gapless cell's index can be a fifth from the others'.", "check_against_measurements": {"summary": "Against measurements on chalcogenide films and glasses, this method's mean error, and its root-mean-square error in a change, were: density 3% low and 4% (32 cases, and 1 with no value); Young's modulus 14% low and 20% (32 cases); index 7% high and 11% (18 cases); dielectric constant κ 4% high and 24% (8 cases, and 2 with no value); Tauc gap 22% low and 29% (27 cases). Over amorphous materials of all sorts, they were 1% high and 2% for 50 bond lengths, and 1% high and 13% for 53 coordination numbers. Between like materials the Tauc gap did no better than predicting no change. There were too few cases to judge dielectric constant κ. No formation energy or thermal conductivity was compared.", "properties": {"density": {"bar": "met", "least_change_taken_as_resolved": "10%"}, "Young's modulus": {"bar": "missed, with an error in a change of 20%, against a bar of 13% and 44% for predicting no change", "least_change_taken_as_resolved": "22%"}, "refractive index": {"bar": "missed, with an error in a change of 11%, against a bar of 3.5% and 22% for predicting no change", "least_change_taken_as_resolved": "13%"}, "mean bond length": {"bar": "missed, with an error in a change of 2.7% among films, against a bar of 2% and 22% for predicting no change", "least_change_taken_as_resolved": "4%"}, "mean coordination number": {"bar": "missed, with an error in a change of 13% (15% among films), against a bar of 10% and 69% for predicting no change", "least_change_taken_as_resolved": "17%"}}, "failed": {"Tauc gap, between like materials": "an error in a change of 29%, against a bar of 9% and 24% for predicting no change"}}, "atoms_in_the_cell": {"Sb": 10, "Te": 87}, "density_g_per_cm3": 5.883, "mean_coordination": 2.33, "mean_bond_length_angstrom": 2.864, "formation_energy_ev_per_atom": 0.098, "failures": ["It gave no elastic constants. The learned potential, which proposes the ions' moves, kept sliding into other minima."], "structure_from_the_learned_potential": {"cubic_cell_side_angstrom": 14.956, "positions_angstrom": {"Sb": [[9.808, 7.104, 0.773], [13.337, 10.778, 9.939], [8.49, 14.611, 14.148], [12.386, 0.547, 5.996], [6.009, 14.83, 6.921], [6.261, 0.401, 2.561], [2.794, 1.627, 4.441], [2.144, 13.966, 14.424], [12.049, 5.418, 12.543], [9.201, 2.335, 4.433]], "Te": [[10.337, 1.566, 12.793], [0.49, 3.639, 1.381], [5.491, 12.603, 8.95], [3.404, 14.576, 2.416], [4.463, 3.759, 11.846], [11.477, 6.995, 10.244], [5.199, 1.77, 8.965], [14.041, 11.445, 13.431], [0.562, 6.359, 14.369], [5.986, 2.123, 4.842], [8.189, 1.777, 11.039], [8.695, 5.121, 3.108], [12.883, 3.034, 0.018], [8.628, 10.843, 14.59], [8.989, 1.756, 1.649], [1.171, 5.218, 4.944], [1.263, 1.716, 10.408], [2.984, 4.3, 2.849], [1.227, 10.26, 4.423], [5.256, 5.755, 6.792], [2.164, 14.533, 6.442], [9.472, 4.851, 13.602], [6.122, 9.931, 11.17], [4.594, 2.338, 0.929], [3.394, 7.653, 1.683], [6.116, 8.899, 4.343], [8.002, 4.639, 10.822], [7.042, 8.571, 0.155], [14.314, 9.057, 11.971], [3.24, 14.566, 10.01], [3.753, 7.766, 5.311], [8.086, 13.383, 11.498], [11.026, 2.245, 8.981], [8.047, 10.526, 6.83], [2.153, 9.137, 9.525], [13.976, 13.463, 4.83], [8.558, 6.562, 5.502], [12.903, 4.523, 6.026], [3.999, 12.532, 4.894], [4.885, 13.681, 12.589], [0.992, 12.949, 11.958], [10.457, 11.739, 7.584], [2.492, 11.157, 0.141], [8.397, 8.22, 8.416], [10.689, 12.381, 11.448], [13.227, 13.583, 8.228], [13.904, 8.535, 4.477], [12.11, 11.882, 3.485], [0.145, 1.548, 3.254], [5.683, 7.654, 8.881], [0.38, 5.656, 11.647], [3.269, 7.285, 13.763], [6.003, 6.066, 2.42], [8.726, 14.826, 7.797], [7.176, 3.772, 8.139], [12.25, 14.566, 10.684], [11.134, 9.045, 14.027], [10.915, 13.063, 14.524], [10.382, 4.342, 7.265], [2.222, 2.434, 12.922], [4.141, 10.945, 7.198], [6.185, 1.5, 13.165], [1.091, 7.672, 7.38], [10.9, 14.184, 2.267], [9.754, 8.686, 11.623], [6.136, 4.602, 0.092], [14.075, 1.032, 13.509], [6.178, 7.532, 12.676], [6.86, 12.84, 4.425], [9.673, 14.408, 5.119], [4.597, 10.169, 2.304], [13.822, 8.218, 1.678], [0.787, 11.409, 8.607], [0.357, 11.293, 1.996], [12.27, 5.931, 1.8], [12.048, 9.443, 7.765], [10.746, 8.196, 4.824], [14.236, 5.846, 8.555], [9.67, 9.497, 2.646], [3.038, 6.077, 10.83], [3.589, 11.058, 11.899], [12.055, 2.656, 3.861], [6.306, 12.721, 0.164], [14.442, 14.132, 0.612], [12.962, 3.441, 10.629], [2.212, 3.607, 6.912], [0.185, 1.562, 7.263]]}}, "structure_relaxed_by_dft": {"cubic_cell_side_angstrom": 15.15, "positions_angstrom": {"Sb": [[10.046, 7.464, 0.744], [13.983, 11.19, 9.896], [8.666, 14.604, 14.229], [12.58, 0.452, 6.105], [6.11, 14.908, 7.083], [6.464, 0.32, 2.54], [2.979, 1.421, 4.182], [2.195, 14.225, 14.463], [12.105, 5.658, 12.624], [9.391, 2.596, 4.527]], "Te": [[10.453, 1.428, 12.922], [0.138, 3.631, 1.386], [5.638, 12.799, 9.119], [3.5, 14.413, 2.413], [4.336, 3.872, 12.138], [11.819, 7.239, 10.261], [5.157, 1.581, 9.175], [14.01, 11.577, 13.496], [0.431, 6.591, 14.691], [5.855, 1.995, 4.784], [8.204, 1.697, 11.217], [8.845, 5.336, 3.19], [12.737, 3.111, 0.236], [8.282, 10.74, 14.726], [8.97, 1.81, 1.823], [1.563, 5.647, 5.273], [1.284, 1.483, 10.688], [2.76, 4.729, 2.877], [1.392, 10.473, 4.356], [5.747, 5.626, 6.876], [2.343, 14.916, 6.436], [9.506, 5.08, 13.574], [6.178, 9.995, 11.269], [4.56, 2.061, 0.867], [3.13, 7.792, 2.466], [6.568, 9.019, 4.022], [8.121, 4.544, 11.036], [6.813, 8.307, 15.108], [14.972, 9.47, 11.956], [3.339, 14.62, 10.116], [4.303, 8.127, 5.393], [8.321, 13.285, 11.688], [10.889, 2.134, 8.929], [8.295, 10.818, 7.094], [2.051, 8.892, 9.102], [14.213, 13.596, 4.824], [8.897, 6.951, 5.539], [12.892, 4.573, 6.214], [4.395, 12.578, 4.984], [4.906, 13.789, 12.751], [0.291, 13.725, 12.297], [10.67, 11.929, 8.0], [2.502, 11.386, 15.009], [8.625, 8.442, 8.608], [11.019, 12.409, 11.703], [13.386, 13.972, 8.33], [14.205, 8.913, 4.535], [12.354, 12.074, 3.409], [15.097, 1.196, 2.838], [5.985, 7.559, 8.921], [0.439, 5.863, 11.771], [2.997, 7.597, 14.77], [5.884, 5.452, 2.885], [8.876, 14.988, 7.903], [7.233, 3.577, 8.185], [12.1, 14.97, 10.729], [11.871, 8.645, 13.984], [10.904, 12.845, 14.727], [10.33, 4.405, 7.34], [2.081, 2.615, 13.087], [4.668, 10.912, 7.206], [6.201, 1.394, 13.445], [0.083, 7.603, 7.647], [10.985, 14.285, 2.298], [10.143, 9.111, 11.843], [5.642, 4.641, 0.274], [13.777, 1.088, 13.816], [6.379, 7.511, 12.49], [7.16, 13.054, 4.456], [9.963, 14.67, 5.182], [4.83, 10.15, 2.159], [14.117, 8.443, 1.71], [1.225, 11.446, 8.452], [0.512, 11.493, 1.899], [12.34, 6.315, 2.1], [12.552, 9.767, 7.809], [10.838, 8.84, 4.834], [14.058, 5.345, 9.144], [9.687, 9.831, 2.469], [3.061, 6.342, 11.259], [3.735, 11.072, 12.006], [12.107, 3.085, 3.892], [6.348, 12.703, 0.163], [14.702, 14.49, 0.761], [12.724, 3.311, 10.879], [2.596, 3.834, 7.083], [0.533, 1.872, 7.011]]}}, "run_times": ["melt and quench on a learned NEP in LAMMPS, and an anneal on PET-MAD-S 1.6, 6 runs (97 to 104 atoms): 1,026 to 1,407 s each on 4 vCPUs (AMD EPYC).", "r²SCAN+rVV10 relaxation in VASP, 5 runs (97 to 104 atoms): 1,173 to 2,431 s each on 16 vCPUs (AMD EPYC, Intel Xeon).", "a step, with no result, 4 runs: 77 to 117 s each on 16 vCPUs (AMD EPYC, Intel Xeon).", "r²SCAN+rVV10 elastic constants in VASP, 4 runs (97 to 104 atoms): 1,404 to 2,078 s each on 16 vCPUs (AMD EPYC, Intel Xeon).", "HSE06 levels in VASP, 4 runs (97 to 104 atoms): 179 to 260 s each on 16 vCPUs (AMD EPYC, Intel Xeon).", "r²SCAN optical spectrum in VASP, 4 runs (97 to 104 atoms): 514 to 891 s each on 16 vCPUs (AMD EPYC, Intel Xeon).", "r²SCAN+rVV10 elastic constants in VASP, with no result: 437 s on 16 vCPUs (AMD EPYC)."]}